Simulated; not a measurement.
{"formula": "Sr8PdPt2", "space_group": "C2/m", "property": "Bader charges", "method": {"name": "r²SCAN, with Bader's analysis of the density", "program": "our DFT code", "known_error": "In our tests on over 100 crystals, our DFT code's and VASP's mean charges of an element differed by 0.01 e in the median, and by about 0.3 e at most, in perchlorates, where our DFT code's match a calculation with all the electrons."}, "notes": ["Sites are numbered by element in the order of the structure's list, and are given only where an element's atoms differ by 0.05 e or more.", "A Bader charge is not an oxidation state: in a salt it's usually smaller, and in an alloy it also counts how the atoms share the space.", "Our own script averages the atoms' charges, and gives any maximum of the density on a bond between two like atoms of a non-metal or metalloid to those atoms.", "Electrons between the atoms, as in an electride, count as an atom's unless the density has a maximum there.", "The values leave out spin–orbit coupling."], "values": {"mean_charges_e": {"Sr": 0.96, "Pd": -2.49, "Pt": -2.62}, "charges_of_unlike_sites_e": {"Sr1": 0.75, "Sr2": 0.98, "Sr3": 1.07}, "mean_basin_volumes_Å3": {"Sr": 32.9, "Pd": 59.6, "Pt": 58.4}}, "structure": {"cell": {"a": 13.132, "b": 9.501, "c": 7.382, "beta": 107.39}, "sites": [["Sr", "4i", 0.1406, 0, 0.7511], ["Sr", "4i", 0.4265, 0, 0.2429], ["Sr", "8j", 0.1488, 0.2058, 0.2643], ["Pd", "2a", 0, 0, 0], ["Pt", "4i", 0.3126, 0, 0.5475]], "relaxed_in": "r²SCAN", "starting_structure": "a calculated one from the Alexandria database"}, "ground_state": {"method": "r²SCAN", "program": "our DFT code", "energy_above_hull_meV_per_atom": 29, "magnetic_order": "none"}, "run_times": {"this_property": ["Our DFT code, r²SCAN single point with Bader charges (11 atoms, 196 k-points): 20 s on 16 vCPUs (AMD EPYC)."]}}